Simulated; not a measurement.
{"formula": "S2I2O11", "space_group": "P2_1/c", "property": "point defect", "of": {"defect": "interstitial Li"}, "method": {"name": "r²SCAN+rVV10 supercell at one k-point, searched from several starting structures in PBEsol, corrected for its size, and set against HSE06's band edges", "program": "VASP 6.6.1, with our DFT code for the band edges and the permittivity, and pydefect 0.10.1 for the correction"}, "notes": ["Charges from +1 to −1 were calculated, in a supercell of 120 atoms whose images lie 12.1 Å apart. There, at one mean-value k-point, away from Γ, VASP relaxed seven defect structures with PBEsol, and then, with r²SCAN+rVV10, the best at each charge that the defect held. A relaxation stops, often at its first step in the second functional, once it is predicted to gain under 4 meV more in the first or 8 meV in the second, and that gain is counted. One that runs out of steps may have up to 50 meV left. The size correction (after Kumagai and Oba) uses a static permittivity of 4.0 to 19.0 by axis.", "Only its likeliest places were calculated, so a lower one may have been missed. Only the nearest neighbours are listed, so longer bonds may be left out. HSE06 often makes so wide a gap too narrow, by a few tenths of an eV or, in the widest, by over 2 eV, so levels may lie further from one edge or both than is given, and one just inside the true gap may be missed. The edges' error also passes into the formation energies of charged states, and of those with a shallow or localised carrier.", "The remaining notes are on the crystal's structure and ground state.", "The gap in r²SCAN+rVV10 is typically 20 to 30% too narrow, by our tests."], "caution": "Some of these results are doubtful; see the notes after them.", "structure": {"cell": {"a": 9.13, "b": 10.251, "c": 8.742, "beta": 94.48}, "sites": [["S", "4e", 0.1884, 0.1471, 0.2199], ["S", "4e", 0.3051, 0.0948, 0.7215], ["I", "4e", 0.111, 0.6686, 0.8827], ["I", "4e", 0.4187, 0.7149, 0.3822], ["O", "4e", 0.0781, 0.6669, 0.6832], ["O", "4e", 0.0838, 0.1984, 0.096], ["O", "4e", 0.1185, 0.0812, 0.3407], ["O", "4e", 0.1759, 0.027, 0.662], ["O", "4e", 0.2086, 0.6648, 0.4011], ["O", "4e", 0.2525, 0.2227, 0.8121], ["O", "4e", 0.3103, 0.0846, 0.1575], ["O", "4e", 0.3243, 0.6181, 0.8933], ["O", "4e", 0.3878, 0.1464, 0.5947], ["O", "4e", 0.3979, 0.0325, 0.8418], ["O", "4e", 0.4181, 0.7102, 0.1812]], "relaxed_in": "r²SCAN+rVV10", "starting_structure": "a calculated one from the Materials Project"}, "values": {"host_band_gap_eV": 4.33, "stable_charges": [1, 0], "further_charges_may_be_stable": true, "transition_levels": [{"charges": "+1/0", "above_valence_band_eV": 3.42, "below_conduction_band_eV": 0.91}], "formation_energy_with_fermi_level_at_valence_band_top_eV": {"+1": -1.19, "0": 2.23}, "formation_energy_with_fermi_level_in_mid_gap_eV": 0.98, "growth_for_these_energies": {"chemical_potentials_from_elements_at_0_K_eV": {"Li": -5.19}, "in_equilibrium_with": ["I₂ gas at 1000 K and 1 bar", "solid S₅I₂O₁₈ from the Materials Project", "solid Li₂S₅O₁₆ from OQMD"]}, "unpaired_electrons": {"+1": 0, "0": 1}, "capture_of_a_carrier": {"charge_before": 0, "captures": "hole", "zero_phonon_line_eV": 3.42, "relaxation_energy_eV": 1.59, "mean_phonon_energy_meV": 46, "huang_rhys_factor": 34.3, "classical_barrier_to_nonradiative_capture_eV": 0.53, "emission_peak_if_radiative_eV": 1.83, "emission_width_at_300_K_eV": 0.76}}, "ground_state": {"method": "r²SCAN+rVV10", "program": "our DFT code", "energy_above_hull_meV_per_atom": 0, "magnetic_order": "none"}, "notes_on_the_results": {"notes": ["Aligned by the mean electrostatic potential, HSE06's valence-band top lies 0.77 eV below r²SCAN+rVV10's, and its conduction-band bottom 0.27 eV above r²SCAN+rVV10's, whose gap is 3.29 eV with the supercell's settings. These values leave out spin–orbit coupling, which narrows the ground state's gap by 0.06 eV. Unless it is said below, a deep level stays put while those edges move, so its depth changes by that edge's shift.", "At a charge of +1, it has 5 O at 2.10 to 2.37 Å. At a charge of 0, with one unpaired electron and 68% of the atoms' spin on one I and one O, it has 4 O at 2.01 to 2.44 Å. At a charge of −1, it has 3 O at 1.87 to 1.97 Å.", "By these energies the crystal can't form from I₂ and O₂ at 1000 K and 1 bar (−1.06 eV for I and −1.10 eV for O), so the growth that needs the least of those gases is taken, whether or not it is the best. From its element at 0 K, whatever else that would form, it costs 5.19 eV less.", "At a charge of 0 the defect can capture a hole from the valence-band top, which frees 3.42 eV. The atoms then move, by 6.3 amu^½ Å in mass-weighted distance, and give 1.59 eV to phonons, so the emission peaks at 1.83 eV. Of that relaxation, 0.30 eV is the correction for the cell's size, mostly for the ions' polarisation beyond it. The motion and its forces are only those within the cell. By the forces that set off that motion, the phonons' mean energy is 46 meV, and so the Huang–Rhys factor is 34. That makes the band 0.64 eV wide at half its height in the cold, and 0.76 eV at 300 K. The two states' parabolas cross 0.53 eV up, which is the classical barrier to capture without light. Any error in HSE06's gap passes into these energies. Stiff modes rule the phonons' mean energy, so the Huang–Rhys factor is a lower bound. The hole is taken from its band's edge, though by this method it first traps itself in this crystal, by 0.92 eV, which would lower the zero-phonon line by as much. In our tests in GaN, this method's emission peaks were 0.15 to 0.9 eV too low.", "At a charge of −1 the defect has more electrons than its kind usually holds. The extra electrons may be trapped on the host's atoms beside it, and no run shows whether they would be lower if trapped far away.", "A charge more negative than 0 would be unusual for this defect, and isn't counted. Whether a charge more negative than 0 is stable isn't known, since that turns on an energy that this method can't give.", "These numbers aren't settled, and are only for information. With the Fermi level at the valence-band top, the formation energy came out at 5.88 eV at a charge of −1. Counted from the valence-band top, the runs put the level (0/−1) at 3.64 eV.", "With the Fermi level less than 1.19 eV above the valence-band top its energy is below zero, so it would form until it had pushed the Fermi level back."], "on_the_method": {"known_error": "This sort of defect wasn't checked systematically, but donors' levels deeper than 0.1 eV were 0.4 eV from measured ones on average, and anion vacancies' 0.6 eV; formation energies were 0.5 eV off for Schottky and Frenkel pairs, nearly all in halides, and a like calculation of neutral oxygen vacancies was 0.8 eV off."}}, "run_times": {"this_property": ["Our DFT code, r²SCAN single point, 2 runs (60 atoms): 17 s (16 k-points) and 23 s (54 k-points) on 16 vCPUs (AMD EPYC).", "Our DFT code, r²SCAN single point with band energies (60 atoms, 16 k-points, bands at 60 k-points): 52 s on 16 vCPUs (AMD EPYC).", "Our DFT code, r²SCAN single point with band energies (60 atoms, 16 k-points, bands at 15 k-points): 1.8 min on 4 vCPUs (Intel Xeon Platinum 8259CL).", "Our DFT code, HSE06 single point with band energies (60 atoms, 8 k-points, bands at 2 k-points): 4.2 min on 32 vCPUs (Intel Xeon).", "Our DFT code, r²SCAN single point with band energies (60 atoms, 36 k-points, bands at 4 k-points): 46 s on 16 vCPUs (Intel Xeon).", "Our DFT code, r²SCAN DFPT Γ-point phonons, permittivity and Born charges with their ground state (60 atoms, 16 k-points, further k-points of its own for the field's response): 11 s on one H100 GPU.", "pydefect, finite-size charge corrections, 9 runs: 2 to 4 s each on 4 vCPUs (AMD EPYC), summing to 23 s.", "Its runs, timed or not, include those on the perfect crystal, and any on an element, but not those behind its hull of competing phases."]}}